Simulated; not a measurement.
{"formula": "Ba4SbTe2", "space_group": "I4_1/amd", "property": "electric field gradients and quadrupole couplings", "method": {"name": "r²SCAN+rVV10", "program": "dft", "known_error": "In our tests on 74 crystals, none a known magnet or with a U, 83 quadrupole couplings lay typically 10% from the measured ones, but small ones can be far off, and in four salts with nearly degenerate d orbitals Fe's Mössbauer splittings were mostly 1.6 to 3 times too large."}, "notes": ["The gradients are for atoms at rest. Vzz is the tensor's principal value of largest size. A coupling is the size of eQVzz/h, for the isotope's tabulated quadrupole moment Q (Stone, IAEA, INDC(NDS)-0833, 2021).", "Spin–orbit coupling is left out, which can move the gradients at and beside Sb and Te. In our tests it moved some heavy elements' by next to nothing, and Bi's in Bi₂Se₃ by over half.", "The gradients are those of the magnetic state, whose order, uneven filling of the orbitals or slight distortion can give a site a gradient or an asymmetry that the structure's symmetry forbids. Where it makes a site's atoms differ, the largest is given. An NQR line leaves out the hyperfine field of that order, which would split it."], "caution": "Some of these results are doubtful; see the notes after them.", "values": {"sites": {"Ba": {"Vzz_1e21_V_per_m2": -3.19, "asymmetry": 0.22, "isotope": "137Ba", "quadrupole_coupling_size_MHz": 18.2, "highest_NQR_line_MHz": 9.18}, "Sb": {"Vzz_1e21_V_per_m2": 3.46, "asymmetry": 0.0, "Vzz_axis": "along c", "isotope": "121Sb", "quadrupole_coupling_size_MHz": 45.4, "highest_NQR_line_MHz": 13.6}, "Te": {"Vzz_1e21_V_per_m2": -3.81, "asymmetry": 0.29}}}, "structure": {"origin_choice": 2, "cell": {"a": 10.911, "c": 10.646}, "sites": [["Ba", "16h", 0, 0.0629, 0.186], ["Sb", "4a", 0, 0.75, 0.125], ["Te", "8d", 0, 0, 0.5]], "relaxed_in": "r²SCAN+rVV10", "starting_structure": "a calculated one from the Alexandria database"}, "ground_state": {"method": "r²SCAN+rVV10", "program": "dft", "energy_above_hull_meV_per_atom": 115, "magnetic_order": "ferromagnetic"}, "notes_on_the_results": {"notes": ["By Löwdin's projections, Sb's p orbital along the axis of Vzz holds 1.34 electrons, and the two across it 1.34 each on average. These counts move charge from anions to cations, so they compare only between sites with like neighbours, and to about 0.03 electron. In our tests an imbalance of under 0.2 electron followed the gradient poorly.", "At Ba and Te, a coarser mesh of k-points may change the gradient by up to a quarter, or by 0.04 × 10²¹ V/m² where it is small.", "The remaining notes are on the crystal's structure and ground state.", "DFT often gives a metal weak moments that the real one lacks, so this one's may not be real."]}, "run_times": {"this_property": ["r²SCAN+rVV10 single point with electric field gradients, 2 runs (14 atoms, spin-polarised): 45 s (192 k-points) and 57 s (7×7×7 k-mesh) on 16 vCPUs (AMD EPYC).", "r²SCAN+rVV10 single point (14 atoms, 192 k-points, spin-polarised): 48 s on 16 vCPUs (AMD EPYC).", "Together these used 40 vCPU-minutes."]}}